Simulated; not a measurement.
{"formula": "CaYAg10", "space_group": "Pmmm", "property": "relaxed structure and formation energy", "method": {"name": "r²SCAN", "program": "dft", "known_error": "On alloys and other crystals with few anions or none in our tests, it missed measured formation enthalpies by 0.05 eV per atom and volumes by 1.5% on average. Its competing phases and elements may have used any of our builds. Put on one zero, their energies agreed within 0.13 meV per atom in nine of ten, but about one magnetic run in fifty ended in another state."}, "notes": ["A learned potential took the relaxation's first steps, and DFT finished it. No distortion of lower symmetry was looked for, except any that an order of spins or orbitals brings, so the crystal may be unstable against one.", "The hull is built from a list of measured and predicted phases of these elements, in the same method. Most of those were relaxed by a learned potential and then loosely by DFT, which in a few left the potential's cell as it was.", "In our tests the cohesive energies of 22 transition metals missed by 0.4 eV per atom on average, and a compound carries its elements' errors in proportion.", "The states at the Fermi level are averaged over about 0.1 eV.", "A label such as Ag1 counts that element's sites, in the structure's order.", "The formation energy is relative to fcc Ca, hcp Y (ferromagnetic in r²SCAN, unlike the real metal; the moments lower that metal by about 40 meV per Y atom) and fcc Ag.", "Our list of phases has no other structure of this formula, so none was compared."], "structure": {"cell": {"a": 4.64, "b": 5.543, "c": 9.571}, "sites": [["Ca", "1a", 0, 0, 0], ["Y", "1g", 0, 0.5, 0.5], ["Ag", "1d", 0.5, 0, 0.5], ["Ag", "1f", 0.5, 0.5, 0], ["Ag", "2q", 0, 0, 0.335], ["Ag", "2r", 0, 0.5, 0.1696], ["Ag", "4v", 0.5, 0.2526, 0.2535]], "relaxed_in": "r²SCAN", "before_relaxation": {"source": "a guess, made by putting other elements into a known structure and scaling its cell", "space_group": "Pmmm", "cell": {"a": 4.501, "b": 5.694, "c": 9.775}, "sites": [["Ca", "1a", 0, 0, 0], ["Y", "1g", 0, 0.5, 0.5], ["Ag", "1d", 0.5, 0, 0.5], ["Ag", "1f", 0.5, 0.5, 0], ["Ag", "2q", 0, 0, 0.3345], ["Ag", "2r", 0, 0.5, 0.1675], ["Ag", "4v", 0.5, 0.2534, 0.2542]]}}, "values": {"formation_energy_eV_per_atom": -0.124, "energy_above_hull_meV_per_atom": 51, "cohesive_energy_eV_per_atom": 3.03, "band_gap_eV": 0.0, "states_at_fermi_level_per_eV_per_atom": 0.49, "unenhanced_sommerfeld_coefficient_mJ_per_K2_per_mol_of_atoms": 1.15, "density_g_per_cm3": 8.15, "volume_Å3_per_atom": 20.51, "magnetic_order": "none", "dimensions_of_bonding": 3, "is_polar": false, "nearest_neighbours_Å": {"Ag–Ag": 2.74, "Y–Ag": 3.16, "Ca–Ag": 3.21}, "neighbours": {"Ca": "18 Ag (6 at 3.21, 4 at 3.61 and 8 at 3.64 Å)", "Y": "18 Ag (6 at 3.16 to 3.19 and 12 at 3.58 to 3.61 Å)", "Ag1": "8 Ag (4 at 2.74 and 4 at 2.81 Å) and 4 Y at 3.61 Å [distorted icosahedron]", "Ag2": "8 Ag (4 at 2.79 and 4 at 2.83 Å) and 4 Ca at 3.61 Å [distorted icosahedron]", "Ag3": "9 Ag (6 at 2.81 to 2.82 and 3 at 3.16 to 3.19 Å), 2 Y at 3.19 Å and 1 Ca at 3.21 Å", "Ag4": "9 Ag (6 at 2.81 to 2.83 and 3 at 3.19 to 3.25 Å), 1 Y at 3.16 Å and 2 Ca at 3.21 Å", "Ag5": "8 Ag at 2.74 to 2.82 Å, 2 Y at 3.58 Å and 2 Ca at 3.64 Å [distorted icosahedron]"}, "lowest_mixture_of_other_formulas": [{"formula": "Y14Ag51", "space_group": "P-6", "share_of_atoms": 0.387, "formation_energy_eV_per_atom": -0.239, "structure_is_from": "the Materials Project"}, {"formula": "Ca2Ag7", "space_group": "Cmcm", "share_of_atoms": 0.375, "formation_energy_eV_per_atom": -0.218, "structure_is_from": "the Materials Project"}, {"formula": "Ag", "share_of_atoms": 0.238}], "energy_above_that_mixture_meV_per_atom": 51}, "notes_on_the_results": {"notes": ["No lower state came from starting with parallel spins."]}, "run_times": {"relaxation_and_ground_state": ["The learned potential PET-MAD, first guess at the structure, which DFT may not use (12 atoms): 8 s on 4 vCPUs (AMD EPYC).", "r²SCAN single point, 4 runs (12 atoms): from 21 s (144 k-points, light settings) to 38 s (144 k-points, spin-polarised, light settings) on 4 vCPUs (Intel Xeon), summing to 2.1 min.", "r²SCAN single point (12 atoms, 378 k-points): 16 s on 16 vCPUs (Intel Xeon).", "r²SCAN relaxation, 2 runs (12 atoms, 4 steps): 16 s (150 k-points) and 25 s (378 k-points) on 16 vCPUs (Intel Xeon).", "r²SCAN single point with band energies (12 atoms, 180 k-points, bands at 170 k-points): 21 s on 16 vCPUs (AMD EPYC).", "Together these used 30 vCPU-minutes."]}}